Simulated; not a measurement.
{"formula": "CsDyS4", "space_group": "P4/nbm", "property": "point defect", "of": {"defect": "Br on S's site"}, "method": {"name": "r²SCAN+rVV10 supercell at one k-point, searched from several starting structures in PBEsol, corrected for its size, and set against HSE06's band edges", "program": "VASP 6.6.1, with our DFT code for the band edges and the permittivity, and pydefect 0.10.1 for the correction", "known_error": "Twenty donors' levels were 0.15 eV from measured ones on average, but the seven deeper than 0.1 eV were 0.4 off and the worst 1.4, and localised holes were up to 0.8 eV too deep; formation energies were 0.5 eV off for Schottky and Frenkel pairs, nearly all in halides, and a like calculation of neutral oxygen vacancies was 0.8 eV off."}, "notes": ["Charges from +1 to −1 were calculated, in a supercell of 48 atoms whose images lie 11.9 Å apart. There, at one mean-value k-point, away from Γ, VASP relaxed eleven defect structures with PBEsol, and then, with r²SCAN+rVV10, the best at each charge that the defect held. A relaxation stops, often at its first step in the second functional, once it is predicted to gain under 4 meV more in the first or 8 meV in the second, and that gain is counted. One that runs out of steps may have up to 50 meV left. The size correction (after Kumagai and Oba) uses a static permittivity of 7.0 to 10.0 by axis.", "Br₂ is taken as no richer than at 1000 K and 1 bar, and all else is at 0 K.", "The remaining notes are on the crystal's structure and ground state.", "Dy is calculated as trivalent, with its 4f electrons held in the core, so their moment and levels are left out. Its PAW file is pslibrary's, regenerated with an added f projector that was set by agreement with VASP.", "The gap in r²SCAN+rVV10 is typically 20 to 30% too narrow, by our tests."], "caution": "Some of these results are doubtful; see the notes after them.", "structure": {"origin_choice": 2, "cell": {"a": 5.931, "c": 8.568}, "sites": [["Cs", "2a", 0.25, 0.25, 0], ["Dy", "2b", 0.25, 0.25, 0.5], ["S", "8m", 0.1245, 0.8755, 0.3125]], "relaxed_in": "r²SCAN+rVV10", "starting_structure": "a calculated one from the Alexandria database"}, "values": {"host_band_gap_eV": 1.99, "stable_charges": [1, 0, -1], "transition_levels": [{"charges": "+1/0", "above_valence_band_eV": null, "below_conduction_band_eV": null}, {"charges": "0/-1", "above_valence_band_eV": 0.74, "below_conduction_band_eV": 1.25, "kind": "hole localised at the defect"}], "formation_energy_with_fermi_level_at_valence_band_top_eV": {"+1": 1.61, "0": 2.08, "-1": 2.82}, "formation_energy_with_fermi_level_in_mid_gap_eV": 1.82, "growth_for_these_energies": {"favours_the_defect": "most", "chemical_potentials_from_elements_at_0_K_eV": {"Br": -1.58, "S": -0.07}, "in_equilibrium_with": ["solid Cs₂S₅ from the Materials Project", "solid Dy₆S₁₁ (structure by analogy)", "solid CsDyS₂ from the Materials Project", "solid CsBr from the Materials Project"]}, "unpaired_electrons": {"+1": 0, "0": 1, "-1": 0}, "capture_of_a_carrier": {"charge_before": 0, "captures": "electron", "zero_phonon_line_eV": 1.25, "relaxation_energy_eV": 0.4, "mean_phonon_energy_meV": 29, "huang_rhys_factor": 13.7, "classical_barrier_to_nonradiative_capture_eV": 0.45, "emission_peak_if_radiative_eV": 0.85, "emission_width_at_300_K_eV": 0.36}}, "ground_state": {"method": "r²SCAN+rVV10", "program": "our DFT code", "energy_above_hull_meV_per_atom": 2, "magnetic_order_without_4f_moments": "none"}, "notes_on_the_results": {"notes": ["Aligned by the mean electrostatic potential, HSE06's valence-band top lies 0.34 eV below r²SCAN+rVV10's, and its conduction-band bottom 0.28 eV above r²SCAN+rVV10's, whose gap is 1.37 eV with the supercell's settings. The 4f electrons of Dy are held in the core, so any band edge, level or trapping that they would bring is left out. Unless it is said below, a deep level stays put while those edges move, so its depth changes by that edge's shift.", "The level (+1/0) isn't settled, since if the localised hole comes out too deep, it comes out too near the valence band. The crossing (+1/−1) doesn't depend on that, and lies 0.60 eV above the valence-band top. At the level (0/−1) the hole is localised on a single S (one with 2 Cs and 2 Dy neighbours). Its energy is taken from the orbital that it empties, in the distorted cell with that orbital filled, since r²SCAN would spread it out, and moves with the valence-band top from r²SCAN to HSE06.", "At a charge of +1, it has 5 S at 2.88 to 3.37 Å, 2 Dy at 2.94 Å and 1 Cs at 3.50 Å, where S had 5 S at 2.11 to 3.31 Å, 2 Dy at 2.84 Å and 1 Cs at 3.56 Å, and one S atom has moved 0.8 Å away from the defect's site. At a charge of −1, it has 2 Dy at 2.85 Å, 5 S at 2.97 to 3.42 Å and 2 Cs at 3.42 Å, where S had 5 S at 2.11 to 3.31 Å, 2 Dy at 2.84 Å and 2 Cs at 3.56 Å, and lies 0.4 Å off the site. At a charge of 0 the defect has the localised hole. 51% of its orbital is on one S, with 20% on one Br nearby. The S's 2 bonds to Dy, of 2.60 Å, lengthen by 0.12 Å, and its 2 bonds to Cs, of 3.39 Å, lengthen by 0.02 Å. Farther out, one Br at 2.97 Å moves most, by 0.16 Å inwards.", "The competing phases have Dy only as trivalent, so a real phase with another valence could raise the defect's least cost. These energies put the crystal 2 meV per atom above its competing phases of other formulas, which is within the functional's error, so it is taken as level with them, which narrows the chemical potentials' range or fixes them.", "At a charge of 0 the defect can capture an electron from the conduction-band bottom, which frees 1.25 eV. The atoms then move, by 2.7 amu^½ Å in mass-weighted distance, and give 0.40 eV to phonons, so the emission peaks at 0.85 eV. Of that relaxation, 0.12 eV is the correction for the cell's size, mostly for the ions' polarisation beyond it. The motion and its forces are only those within the cell. By the forces that set off that motion, the phonons' mean energy is 29 meV, and so the Huang–Rhys factor is 14. That makes the band 0.26 eV wide at half its height in the cold, and 0.36 eV at 300 K. The two states' parabolas cross 0.45 eV up, which is the classical barrier to capture without light. Any error in HSE06's gap passes into these energies. Stiff modes rule the phonons' mean energy, so the Huang–Rhys factor is a lower bound. The electron is taken from its band's edge, though by this method it first traps itself in this crystal, by 0.57 eV, which would lower the zero-phonon line by as much. In our tests in GaN, this method's emission peaks were 0.15 to 0.9 eV too low.", "These numbers aren't settled, and are only for information. Counted from the valence-band top, the runs put the level (+1/0) at 0.46 eV.", "The charge 0 is stable by only 0.14 eV, which is within this method's error, so it may not be stable at all. Only the nearest neighbours are listed, so longer bonds may be left out."]}, "run_times": {"this_property": ["Our DFT code, r²SCAN single point, 2 runs (12 atoms): 5 s (36 k-points) and 10 s (150 k-points) on 4 vCPUs (AMD EPYC).", "Our DFT code, r²SCAN single point with band energies (12 atoms, 36 k-points, bands at 65 k-points): 7 s on 16 vCPUs (AMD EPYC).", "Our DFT code, r²SCAN single point with band energies, 2 runs (12 atoms): 7 s (36 k-points, bands at 17 k-points) and 8 s (64 k-points, bands at 4 k-points) on 4 vCPUs (AMD EPYC).", "Our DFT code, HSE06 single point with band energies (12 atoms, 64 k-points, bands at 1 k-point): 84 s on 16 vCPUs (AMD EPYC).", "Our DFT code, r²SCAN DFPT Γ-point phonons, permittivity and Born charges with their ground state (12 atoms, 64 k-points, 64-point k-mesh for the field's response in a reduced basis, 672-point k-mesh for the sum of the electric susceptibility): 3.4 min on 16 vCPUs (AMD EPYC).", "pydefect, finite-size charge corrections, 22 runs: 1 to 3 s each on 4 vCPUs (AMD EPYC), summing to 47 s.", "Its runs, timed or not, include those on the perfect crystal, and any on an element, but not those behind its hull of competing phases."]}}